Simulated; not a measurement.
{"title": "On amorphous AlF₃, one Al atom takes 3 NMe₂ in exchange for the surface's halide", "sort": "ligand exchange", "process": "A model of a step in thermal atomic layer etching. Materials and reagents are varied systematically, so this pair needn't be a known or workable etch.", "surface": "amorphous AlF₃. The reacting atom is one of the top Al atoms, chosen for its low coordination. It starts with 5 F as neighbours, of which 1 F is terminal.", "notation": "Each energy is that of its equation's right side less the left, so it's negative where energy is released. What isn't in square brackets is a gas. NMe₂ is dimethylamide.", "series": [{"series": "On fluorides and fluorinated surfaces, a metal atom takes 3 NMe₂ in exchange for the surface's halide", "what_changes": "the surface", "here": "amorphous AlF₃"}, {"series": "On surfaces of AlF₃, a metal atom takes 3 NMe₂ in exchange for the surface's halide", "what_changes": "the face or the site", "here": "amorphous AlF₃"}, {"series": "On amorphous AlF₃, one Al atom takes 3 of an anionic ligand in exchange for the surface's halide", "what_changes": "the ligand", "here": "NMe₂"}, {"series": "On amorphous AlF₃, one Al atom takes one NMe₂ after another", "what_changes": "their number", "here": 3}, {"series": "On fluorides and fluorinated surfaces, a metal atom takes as many NMe₂ as its valence", "what_changes": "the surface", "here": "amorphous AlF₃"}], "method": {"slab": "The slab is the lowest of 16 melts that were quenched within about 25 ps by the learned potential PET-MAD with D3(BJ). Both its sides were relaxed in r²SCAN+rVV10 before its lowest atoms were held. For this record DFT relaxed all but the 46 held atoms of the slab's 104 (Al₂₆F₇₈), in a periodic cell of 11.80 by 11.80 Å at 90° (1.39 nm²) that is 30 Å high.", "dft": "Plane-wave PAW DFT in our DFT code, with a cutoff of 570 eV (around which the plane waves fade out), the Γ point alone, Gaussian smearing of 0.02 eV and a dipole correction. Each gas is one molecule in a box, at the same cutoff. Structures were converged on r²SCAN+rVV10's own forces, to 0.03 eV/Å unless a doubt says otherwise, by our optimiser, in which a learned potential only chooses the next point. Each energy is then a single point with a search for lower electronic states, magnetic ones included. The values in HSE06-D3(BJ), rev-vdW-DF2, RPBE and ωB97M-V are such single points on r²SCAN+rVV10's structures, and not those methods' own minima or saddles. RPBE has no dispersion term, so can put a state that dispersion binds, as it does a large adsorbed molecule, far too high.", "search": "Each changed surface was searched with the potential PET-MAD-S 1.6, learned from r²SCAN without spin, with D3(BJ) added, in 432 to 576 relaxations from random starts, short hot dynamics, ligands placed anew and hops of anions. Only forms in which every ligand is whole and bonded to the reacting atom, and no other metal atom has moved by over 1.6 Å, were counted. Those counts include a deeper search, from new starts and with more moves of anions, for the surface with 2 NMe₂ on its Al atom and 2 F fewer, the surface with 3 NMe₂ on its Al atom and 3 F fewer and the surface without its Al atom and 3 F. The vacancy was also searched without the limit on moves, which gained 0.1 eV at most. Molecules' shapes and spins were searched with the learned potential OrbMol-v2. DFT relaxed the lowest one or few of each, and its own lowest is given. A lower form may exist."}, "known_errors": ["This sort missed our check against the temperatures at which chlorosilanes and TiCl₄ begin to etch fluoride powders, which tests only an order. Over 17 cases, the energy of an atom's whole removal from one flat face in r²SCAN+rVV10 put 28 of 38 like pairs (74%) in the measured order, where the mark was 75% and chance gives 50%. Those cases rest on seven slabs, and no other ligand or sort of surface was tested.", "A search with twice the effort and another seed led DFT to a form of one of the changed surfaces over 0.1 eV lower in 11 of 46 repeated cases (by up to 1.33 eV). Those repeats were made without any deeper search. On halides, slabs with 1.5 to 2.1 times the atoms changed 12 cases' energies by 0.076 eV on average (2.1% of their mean size), and by at most 0.22. VASP, on the same structures and where it found the same total moments, changed 26 cases' energies by 0.035 eV on average (1.3% of their mean size), and by at most 0.18. A finer k-mesh changed 24 cases' energies by 0.007 eV on average (0.2% of their mean size), and by at most 0.08.", "With two or more ligands on the atom, one search alone can miss a far lower form. ", "Molecules and crystals passed our check of the changes between like cases, against measured or tabulated enthalpies, which include the vibrations that these energies lack. r²SCAN+rVV10's mean errors, with their shares of the enthalpies' mean size, were 0.17 eV (5%) for 19 sublimations of halides, 0.10 eV (9%) for 13 gaseous dimers and adducts, 0.31 eV (33%) for 9 gas reactions that each exchange two to four F for Cl (half of it from InF₃ alone) and 0.33 eV (35%) for 4 reactions that form gaseous acetylacetonates. In the first two groups its values mostly lie above the enthalpies. On r²SCAN+rVV10's structures the four shares were 4, 8, 50 and 52% in HSE06-D3(BJ); 11, 10, 39 and 46% in rev-vdW-DF2; 43, 42, 41 and 53% in RPBE; 4, 5, 35 and 24% in ωB97M-V.", "Energies are electronic ones, extrapolated to no smearing, with no zero-point, thermal or entropy terms and no spin–orbit coupling. They hold for this slab and coverage, and the slab's size wasn't varied for this case.", "These are differences between minima. No barrier was calculated, nor any decomposition of the ligands, and each gas is the one written molecule, though some would condense or form larger ones."], "doubts": ["An amorphous surface has many unlike sites, and this is one site of one small model."], "values": [{"quantity": "energy to take up the last ligand from its acid", "definition": "[the surface with 2 NMe₂ on its Al atom and 2 F fewer] + HNMe₂ → [the surface with 3 NMe₂ on its Al atom and 3 F fewer] + HF", "eV": {"r²SCAN+rVV10": 1.59, "HSE06-D3(BJ)": 1.42, "rev-vdW-DF2": 1.35, "RPBE": 1.38, "ωB97M-V": 1.48}, "agreement": "The 4 methods with dispersion agree on the sign, and span 0.24 eV, or 15% of r²SCAN+rVV10's value. RPBE, without dispersion, has the same sign as r²SCAN+rVV10."}, {"quantity": "energy for the atom to leave with its ligands", "definition": "[the surface with 3 NMe₂ on its Al atom and 3 F fewer] → [the surface without its Al atom and 3 F] + Al(NMe₂)₃", "eV": {"r²SCAN+rVV10": 4.3, "HSE06-D3(BJ)": 4.0, "rev-vdW-DF2": 3.74, "RPBE": 1.44, "ωB97M-V": 4.31}, "agreement": "The 4 methods with dispersion agree on the sign, and span 0.57 eV, or 13% of r²SCAN+rVV10's value. RPBE, without dispersion, has the same sign as r²SCAN+rVV10."}, {"quantity": "energy for the atom to leave as its plain halide", "definition": "[the starting surface] → [the surface without its Al atom and 3 F] + AlF₃", "eV": {"r²SCAN+rVV10": 4.39, "HSE06-D3(BJ)": 3.93, "rev-vdW-DF2": 3.69, "RPBE": 2.43, "ωB97M-V": 4.2}, "agreement": "The 4 methods with dispersion agree on the sign, and span 0.70 eV, or 16% of r²SCAN+rVV10's value. RPBE, without dispersion, has the same sign as r²SCAN+rVV10."}, {"quantity": "energy of the whole removal from this site", "definition": "[the starting surface] + 3 HNMe₂ → [the surface without its Al atom and 3 F] + Al(NMe₂)₃ + 3 HF", "eV": {"r²SCAN+rVV10": 7.57, "HSE06-D3(BJ)": 6.91, "rev-vdW-DF2": 6.71, "RPBE": 5.82, "ωB97M-V": 7.28}, "agreement": "The 4 methods with dispersion agree on the sign, and span 0.86 eV, or 11% of r²SCAN+rVV10's value. RPBE, without dispersion, has the same sign as r²SCAN+rVV10."}, {"quantity": "dimerisation energy of the product", "definition": "2 Al(NMe₂)₃ → (Al(NMe₂)₃)₂", "eV": {"r²SCAN+rVV10": -2.11, "HSE06-D3(BJ)": -2.09, "rev-vdW-DF2": -1.89, "RPBE": -0.83, "ωB97M-V": -2.14}, "agreement": "The 4 methods with dispersion agree on the sign, and span 0.25 eV, or 12% of r²SCAN+rVV10's value. RPBE, without dispersion, has the same sign as r²SCAN+rVV10."}, {"quantity": "energy to take up the last ligand from another reagent", "definition": "[the surface with 2 NMe₂ on its Al atom and 2 F fewer] + Ga(NMe₂)₃ → [the surface with 3 NMe₂ on its Al atom and 3 F fewer] + GaF(NMe₂)₂", "eV": {"r²SCAN+rVV10": 0.85, "HSE06-D3(BJ)": 0.74, "rev-vdW-DF2": 0.65, "RPBE": 0.46, "ωB97M-V": 0.78}, "agreement": "The 4 methods with dispersion agree on the sign, and span 0.20 eV, or 24% of r²SCAN+rVV10's value. RPBE, without dispersion, has the same sign as r²SCAN+rVV10."}, {"quantity": "energy of the whole removal from this site by that reagent", "definition": "[the starting surface] + 3 Ga(NMe₂)₃ → [the surface without its Al atom and 3 F] + Al(NMe₂)₃ + 3 GaF(NMe₂)₂", "eV": {"r²SCAN+rVV10": 5.36, "HSE06-D3(BJ)": 4.86, "rev-vdW-DF2": 4.63, "RPBE": 3.09, "ωB97M-V": 5.19}, "agreement": "The 4 methods with dispersion agree on the sign, and span 0.73 eV, or 14% of r²SCAN+rVV10's value. RPBE, without dispersion, has the same sign as r²SCAN+rVV10."}], "notes": ["With 2 NMe₂, 1 of the surface's own F has gone to a new site, and that state's energy includes this, on which the methods can differ much.", "With 3 NMe₂, 1 of the surface's own F has gone to a new site, and that state's energy includes this, on which the methods can differ much."], "states": {"about": "All of these are r²SCAN+rVV10's, unless a key names another method. An atom's number is its place in the cell, and a bonded neighbour is any atom within about 1.3 times the sum of the covalent radii. A slab's gap and edges are those of the whole thin slab at its k-points, surface states and underside included, so they aren't the material's own. Where a molecule has no bound empty level, its LUMO is a state of its box. The dipole is the whole cell's, and is positive where its positive end is on top. Numbers differ from state to state. Positions are those of the reacting atom, its ligands and their bonded neighbours, or of the atoms around a vacancy, with the vacuum along +z.", "each": [{"state": "the starting surface", "formula": "Al₂₆F₇₈", "bonded_neighbours_Å": {"Al17": "F99 1.64, F79 1.80, F37 1.80, F102 1.83, F95 1.86"}, "bonds_that_tie_it_to_the_surface_Å": {"Al17": [1.8, 1.8, 1.83, 1.86]}, "bader_charges_e": {"Al17": 2.64}, "gap_eV": {"r²SCAN+rVV10": 6.56, "HSE06-D3(BJ)": 7.94}, "band_edges_from_the_vacuum_eV": {"r²SCAN+rVV10": {"highest_filled": -9.36, "lowest_empty": -2.8}, "HSE06-D3(BJ)": {"highest_filled": -10.57, "lowest_empty": -2.63}}, "dipole_e_Å": 0.62, "positions_Å": "Al17 8.90 16.93 15.01; F37 7.12 16.92 14.73; F79 10.69 17.07 14.83; F95 8.91 18.77 14.82; F99 8.87 16.38 16.55; F102 8.98 15.66 13.69"}, {"state": "the surface with 2 NMe₂ on its Al atom and 2 F fewer", "formula": "Al₂₆C₄H₁₂N₂F₇₆", "other_starts_relaxed_by_dft_lie_higher_by_eV": [0.24, 0.66, 0.77, 0.78, 0.88], "bonded_neighbours_Å": {"Al17": "F79 1.83, F94 1.91, F67 2.02, F37 2.06, N112 1.89, N103 1.90"}, "bonds_that_tie_it_to_the_surface_Å": {"Al17": [1.83, 1.91, 2.02, 2.06]}, "ligands'_bonds_to_metal_atoms_Å": ["NMe₂: N103–Al17 1.90, N103–Al22 2.01", "NMe₂: N112–Al10 2.03, N112–Al17 1.89"], "rise_from_its_starting_place_Å": -0.62, "bader_charges_e": {"Al17": 2.57, "N103": -1.54, "N112": -1.56, "sum over the ligands": -1.5}, "gap_eV": {"r²SCAN+rVV10": 5.78, "HSE06-D3(BJ)": 6.76}, "dipole_e_Å": 1.25}, {"state": "the surface with 3 NMe₂ on its Al atom and 3 F fewer", "formula": "Al₂₆C₆H₁₈N₃F₇₅", "other_starts_relaxed_by_dft_lie_higher_by_eV": [0.15, 0.54, 0.64, 0.68, 0.72], "bonded_neighbours_Å": {"Al17": "F93 1.78, N111 1.78, N102 1.94, N120 1.98"}, "bonds_that_tie_it_to_the_surface_Å": {"Al17": [1.78]}, "ligands'_bonds_to_metal_atoms_Å": ["NMe₂: N102–Al10 2.04, N102–Al17 1.94", "NMe₂: N111–Al17 1.78", "NMe₂: N120–Al17 1.98, N120–Al22 2.03"], "rise_from_its_starting_place_Å": 0.73, "bader_charges_e": {"Al17": 2.52, "N102": -1.52, "N111": -1.5, "N120": -1.5, "sum over the ligands": -2.35}, "gap_eV": {"r²SCAN+rVV10": 3.4, "HSE06-D3(BJ)": 4.34}, "band_edges_from_the_vacuum_eV": {"r²SCAN+rVV10": {"highest_filled": -5.38, "lowest_empty": -1.98}, "HSE06-D3(BJ)": {"highest_filled": -6.07, "lowest_empty": -1.73}}, "dipole_e_Å": 1.24, "positions_Å": "Al10 11.48 17.60 13.61; Al17 8.74 17.95 15.75; Al22 6.10 17.91 13.72; F93 8.82 19.52 14.92; N102 10.59 17.46 15.44; C103 10.78 16.13 16.09; C104 11.34 18.43 16.33; H105 10.31 15.33 15.53; H106 10.36 16.15 17.10; H107 11.84 15.90 16.20; H108 11.20 19.46 16.00; H109 12.40 18.20 16.31; H110 10.98 18.33 17.36; N111 8.35 18.37 17.43; C112 8.28 17.48 18.57; C113 8.15 19.75 17.86; H114 7.30 17.51 19.06; H115 9.03 17.75 19.33; H116 8.48 16.44 18.29; H117 8.92 20.05 18.59; H118 7.17 19.87 18.35; H119 8.19 20.44 17.02; N120 7.32 16.85 14.94; C121 7.77 15.73 14.07; C122 6.59 16.22 16.08; H123 8.22 16.13 13.16; H124 6.92 15.11 13.77; H125 8.47 15.07 14.60; H126 6.14 16.98 16.71; H127 5.80 15.56 15.71; H128 7.27 15.61 16.68"}, {"state": "HNMe₂", "formula": "C₂H₇N", "bonded_neighbours_Å": {"H1": "N2 1.01"}, "bader_charges_e": {"H1": 0.34, "N2": -1.03}}, {"state": "HF", "formula": "HF", "bonded_neighbours_Å": {"H1": "F2 0.92"}, "bader_charges_e": {"H1": 0.72, "F2": -0.72}}, {"state": "the surface without its Al atom and 3 F", "formula": "Al₂₅F₇₅", "other_starts_relaxed_by_dft_lie_higher_by_eV": [0.28, 0.29, 0.43, 0.45, 0.72], "bonded_neighbours_Å": {"F36": "Al21 1.72, Al14 1.96", "F92": "Al14 1.66", "Al10": "F100 1.73, F44 1.73, F66 1.75, F70 1.76, F59 1.83", "Al14": "F92 1.66, F35 1.85, F45 1.86, F66 1.86, F89 1.87, F36 1.96", "Al21": "F26 1.71, F36 1.72, F37 1.75, F42 1.80, F75 1.82", "Al23": "F76 1.71, F97 1.73, F59 1.74, F96 1.76, F34 1.80", "F96": "Al23 1.76, Al16 1.88", "Al16": "F30 1.63, F87 1.76, F88 1.80, F81 1.87, F96 1.88"}, "gap_eV": {"r²SCAN+rVV10": 6.15, "HSE06-D3(BJ)": 7.52}, "dipole_e_Å": 0.1, "positions_Å": "Al10 11.56 5.80 13.32; Al14 8.76 7.96 13.40; Al16 12.35 1.02 14.53; Al21 5.82 6.28 13.56; Al23 10.15 2.70 12.50; F36 7.53 6.43 13.46; F92 8.89 7.92 15.05; F96 10.89 2.07 13.97"}, {"state": "Al(NMe₂)₃", "formula": "AlC₆H₁₈N₃", "bonded_neighbours_Å": {"Al1": "N11 1.78, N2 1.78, N20 1.78"}, "bader_charges_e": {"Al1": 2.46, "N2": -1.51, "N11": -1.51, "N20": -1.51}, "homo_lumo_gap_eV": {"r²SCAN+rVV10": 4.44, "HSE06-D3(BJ)": 4.93}, "positions_Å": "Al1 9.42 9.29 8.79; N2 8.18 8.22 9.48; C3 6.86 8.66 9.86; C4 8.38 6.81 9.74; H5 6.66 8.48 10.93; H6 6.08 8.13 9.30; H7 6.73 9.73 9.68; H8 7.65 6.20 9.20; H9 8.27 6.58 10.81; H10 9.38 6.50 9.43; N11 8.94 10.73 7.86; C12 9.74 11.92 7.73; C13 7.69 10.84 7.14; H14 10.67 11.83 8.30; H15 9.21 12.81 8.11; H16 10.01 12.13 6.69; H17 7.10 9.93 7.23; H18 7.07 11.67 7.52; H19 7.86 11.03 6.07; N20 11.15 8.92 9.02; C21 12.19 9.33 8.11; C22 11.67 8.19 10.15; H23 12.75 8.46 7.72; H24 12.93 9.99 8.59; H25 11.77 9.86 7.25; H26 12.40 8.78 10.71; H27 12.18 7.26 9.83; H28 10.87 7.91 10.84"}, {"state": "AlF₃", "formula": "AlF₃", "bonded_neighbours_Å": {"Al1": "F4 1.63, F3 1.63, F2 1.63"}, "bader_charges_e": {"Al1": 2.6, "F4": -0.87}}, {"state": "(Al(NMe₂)₃)₂", "formula": "Al₂C₁₂H₃₆N₆", "other_starts_relaxed_by_dft_lie_higher_by_eV": [0.15], "bonded_neighbours_Å": {"Al1": "N11 1.80, N20 1.80, N48 1.96, N2 1.96", "Al29": "N30 1.81, N39 1.81, N2 1.97, N48 1.98"}, "bader_charges_e": {"Al1": 2.5, "Al29": 2.5, "N48": -1.54}}, {"state": "Ga(NMe₂)₃", "formula": "GaC₆H₁₈N₃", "bonded_neighbours_Å": {"Ga1": "N11 1.81, N20 1.81, N2 1.81"}, "bader_charges_e": {"Ga1": 1.65, "N20": -1.27}}, {"state": "GaF(NMe₂)₂", "formula": "GaC₄H₁₂N₂F", "bonded_neighbours_Å": {"Ga1": "F2 1.76, N3 1.79, N12 1.79"}, "bader_charges_e": {"Ga1": 1.75, "F2": -0.75, "N12": -1.28}}]}, "run_times": ["r²SCAN+rVV10 relaxation in our DFT code, with the learned potential PET-MAD choosing the steps, 24 runs (100 to 128 atoms): 39 to 195 s each on 16 vCPUs (AMD EPYC, Intel Xeon).", "r²SCAN+rVV10 single point in our DFT code, with a search for lower electronic states, 24 runs (100 to 128 atoms): 45 to 218 s each on 16 vCPUs (AMD EPYC, Intel Xeon, Intel Xeon Platinum 8259CL).", "search for low forms with the learned potential PET-MAD and D3(BJ), 7 runs (100 to 128 atoms): 1,260 to 3,715 s each on 16 vCPUs (AMD EPYC, Intel Xeon).", "search for low forms with the learned potential PET-MAD and D3(BJ), 4 runs (100 to 104 atoms): 1,318 to 2,254 s each on 32 vCPUs (AMD EPYC).", "rev-vdW-DF2 single point in our DFT code, with a search for lower electronic states, 5 runs (100 to 128 atoms): 31 to 119 s each on 16 vCPUs (AMD EPYC, Intel Xeon).", "RPBE single point in our DFT code, with a search for lower electronic states, 5 runs (100 to 128 atoms): 21 to 107 s each on 16 vCPUs (AMD EPYC, Intel Xeon).", "HSE06-D3(BJ) single point in our DFT code, with a search for lower electronic states, 2 runs (100 to 104 atoms): 11 s each on one H200.", "ωB97M-V single point in our DFT code, with a search for lower electronic states, 2 runs (100 to 104 atoms): 31 to 33 s each on one H200.", "HSE06-D3(BJ) single point in our DFT code, with a search for lower electronic states, 3 runs (100 to 128 atoms): 15 to 17 s each on one H100.", "ωB97M-V single point in our DFT code, with a search for lower electronic states, 3 runs (100 to 128 atoms): 36 to 38 s each on one H100.", "search for a molecule's low forms with the learned potential OrbMol-v2, 7 runs (2 to 55 atoms): 16 to 375 s each on 8 vCPUs (AMD EPYC, Intel Xeon).", "r²SCAN+rVV10 relaxation of a molecule in our DFT code, with the learned potential OrbMol-v2 choosing the steps, 8 runs (2 to 56 atoms): 12 to 171 s each on 16 vCPUs (AMD EPYC, Intel Xeon).", "r²SCAN+rVV10 single point of a molecule in our DFT code, with a search for lower electronic states, 3 runs (2 to 10 atoms): 29 to 39 s each on 8 vCPUs (AMD EPYC).", "rev-vdW-DF2 single point of a molecule in our DFT code, with a search for lower electronic states, 3 runs (2 to 10 atoms): 18 to 26 s each on 8 vCPUs (AMD EPYC).", "RPBE single point of a molecule in our DFT code, with a search for lower electronic states, 3 runs (2 to 10 atoms): 9 to 13 s each on 8 vCPUs (AMD EPYC).", "HSE06-D3(BJ) single point of a molecule in our DFT code, with a search for lower electronic states, 3 runs (2 to 10 atoms): 19 to 29 s each on 8 vCPUs (AMD EPYC).", "ωB97M-V single point of a molecule in our DFT code, with a search for lower electronic states, 3 runs (2 to 10 atoms): 63 to 83 s each on 8 vCPUs (AMD EPYC).", "r²SCAN+rVV10 single point of a molecule in our DFT code, with a search for lower electronic states, 5 runs (20 to 56 atoms): 36 to 66 s each on 16 vCPUs (AMD EPYC).", "rev-vdW-DF2 single point of a molecule in our DFT code, with a search for lower electronic states, 4 runs (20 to 56 atoms): 24 to 46 s each on 16 vCPUs (AMD EPYC).", "RPBE single point of a molecule in our DFT code, with a search for lower electronic states, 4 runs (20 to 56 atoms): 14 to 21 s each on 16 vCPUs (AMD EPYC).", "HSE06-D3(BJ) single point of a molecule in our DFT code, with a search for lower electronic states, 3 runs (20 to 28 atoms): 13 to 15 s each on one H200.", "ωB97M-V single point of a molecule in our DFT code, with a search for lower electronic states, 3 runs (20 to 28 atoms): 16 to 29 s each on one H200.", "HSE06-D3(BJ) single point of a molecule in our DFT code, with a search for lower electronic states (56 atoms): 274 s on 16 vCPUs (AMD EPYC).", "a run of our DFT code that needed more memory (56 atoms): 200 s on 16 vCPUs (Intel Xeon).", "ωB97M-V single point of a molecule in our DFT code, with a search for lower electronic states (56 atoms): 205 s on 32 vCPUs (Intel Xeon)."]}